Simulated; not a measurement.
{"property": "XPS core-level shifts at a defect", "host": "zinc-blende GaAs", "formula": "GaAs", "space_group": "F-43m", "defect": "Mo on a site of Ga", "symbol": "Mo_Ga(-1)", "charge": -1, "series": ["Core-level shifts of Mo in zinc-blende GaAs", "Core-level shifts of the host's atoms around a guest on a site of Ga in zinc-blende GaAs"], "method": "Every value is calculated by DFT, and not measured, in the plane-wave PAW program VASP 6.6.1. The cell has 216 sites, on a lattice from r²SCAN in our DFT code, with one mean-value k-point, a cutoff of 410 eV, a finer grid for the density than usual and the PAW files As_GW, Ga_GW and Mo_sv. The Ga that gets a hole has Ga_d_GW instead, whose d shell is in the valence, both with the hole and without, but not in the relaxation or the table of atoms. The start is the lowest state of this charge in an earlier search of many sites, shapes and spins, in r²SCAN and HSE06. Its relaxation is in the meta-GGA r²SCAN, as a closed shell. That state's bonds, charges and core levels are used to choose at most three atoms, within 5.5 Å of the defect. On that structure, r²SCAN, the screened hybrid HSE06 and the GGA PBEsol give each one's binding energy as the difference of two total energies (ΔSCF), without and with a whole core hole. Its electron leaves the cell, the valence electrons relax, and the atoms and the other core electrons are held. The hole has no spin, and there is no spin–orbit coupling. Such an energy holds a constant of the PAW file, so only its shift is given, from a reference in the same supercell. Our own code aligns each cell with the perfect one by its far atoms' core levels, and takes out the potential of a charged defect's images, as Kumagai and Oba's point charges (Phys. Rev. B 89, 195205) in the crystal's calculated static permittivity. Bader charges are from critic2, with the smooth valence density summed in the whole density's basins, so they can differ from all-electron ones. The warm-ups start from neutral atoms' density, which in a charged cell draws a harmless warning from VASP's mixer (BRMIX).", "definitions": "A positive shift is to a higher binding energy. It's that between two peaks of one sample, with one Fermi level, in the limit of few defects. A defect that moves the Fermi level also moves all the peaks together, which isn't counted. A charged defect's own potential is counted, with no screening by free carriers or by a nearby defect of the other sign. The initial-state part is from the Kohn–Sham core level in the ground state, and the screening part is the rest, which is negative where the electrons screen the hole better than at the reference. The final state is the one that an SCF with a closed shell reached, and there are no satellites, widths or intensities. Few atoms lie beside a dilute defect, so a shift doesn't show that its peak could be seen. A small v is a vacancy.", "lab_check": "This method missed its lab check, whose mark was a mean miss of 25%. On 36 shifts of a host's atom with one or two known bonds changed, r²SCAN's mean miss was 0.63 eV, or 56% of the measured shifts' mean size (59% in HSE06 and 52% in PBEsol). Of the 34 that were measured at 0.3 eV or more, it gave 33 the right sign and 1 almost no shift, but it gave the smaller shift of Si–H in silicon the wrong sign. All are lines of O, C, Si, Ge or As, so no metal's line was checked, and none was measured at a lone defect in a bulk crystal. They are of the same bond at a surface, at an interface or in a film, where its strain, screening and charge differ. Our shift was too large in 13 of the 14 where our defect was charged (mostly O–H), and too small in 15 of the 22 where it was neutral. On 6 shifts between two forms of a guest, mostly in heavily doped or implanted samples, r²SCAN's mean miss was 2.55 eV (89%), with every sign right. Most of that miss is from two shifts in SiO₂ between forms of opposite charge, which it made about 2.5 times too large.", "known_error": "In our tests in r²SCAN, a cell about twice as large moved 35 shifts at 16 charged defects by a mean 0.02 eV (1.5% of their mean size) and at most 0.08, and 12 shifts at 6 neutral ones by a mean 0.04 eV (6%) and at most 0.15, at a deep defect in silicon. A cutoff of 600 eV with harder PAW files for the light elements moved 20 shifts by a mean 0.01 eV (0.7%). Like atoms' core levels in the perfect cells differ by up to 0.04 eV, and mostly by under 0.01, so a shift of under 0.1 eV means little. Searching 47 defects again, with three times the random moves, found a state that was over 0.1 eV lower at 5 of their 154 stable charges (3%), all in oxides.", "notes": ["With one k-point, atoms that should be alike beside a deep defect in silicon can differ in their places and shifts, and the most shifted of them is the one given. This host's narrow gap probably gives it the same error.", "In our test on one pair of gas molecules, the frozen core of this PAW file for Mo made the Mo 3d shift 7% larger than all-electron ΔSCF's in PySCF.", "This PAW file for As freezes the shallow 3d shell that holds the hole, which can put its shifts off, above all beside O or F. "], "lines": [{"line": "Mo 3d", "atom": "Mo1", "which": "the defect's own Mo", "neighbours_in_r²SCAN": "4 As at 2.43 to 2.44 Å", "Bader_charge_in_r²SCAN_e": 0.66, "against": "the line of Mo_i(0) in the same crystal", "note": "With the hole the far atoms feel only part of the charge that they do of a hole in the perfect crystal (74% in PBEsol). So some charge may have fallen towards that hole, or another final state may lie close by, and this shift is less sure.", "shift_eV": {"r²SCAN": -0.26, "HSE06": -0.21, "PBEsol": -0.32}, "agreement_between_methods": "The three methods agree on the sign. They span 0.11 eV, or 42% of their mean size.", "parts_in_r²SCAN_eV": {"initial_state": -0.27, "screening": 0.01}, "alignment_and_images_included_in_r²SCAN_eV": -0.21, "reference_sites_in_r²SCAN": [{"neighbours": "4 Ga at 2.56 to 2.57 Å and 6 As at 2.85 to 2.86 Å", "Bader_charge_e": 0.4}]}, {"line": "As 3d", "atom": "As5", "which": "the As whose bonds the defect changes most, or one of several such, which is on or near a site of its own, 2.4 Å from the nearest part of the defect", "neighbours_in_r²SCAN": "1 Mo at 2.44 Å and 3 Ga at 2.45 Å", "Bader_charge_in_r²SCAN_e": -0.67, "against": "the line of As in the perfect crystal", "shift_eV": {"r²SCAN": -0.59, "HSE06": -0.63, "PBEsol": -0.54}, "agreement_between_methods": "The three methods agree on the sign. They span 0.09 eV, or 15% of their mean size.", "parts_in_r²SCAN_eV": {"initial_state": -0.55, "screening": -0.04}, "alignment_and_images_included_in_r²SCAN_eV": -0.16, "reference_sites_in_r²SCAN": [{"neighbours": "4 Ga at 2.45 Å", "Bader_charge_e": -0.67}]}, {"line": "Ga 2p", "atom": "Ga8", "which": "of the Ga at and around the defect, the one with the largest initial-state shift, which is on or near a site of its own, 4.0 Å from the nearest part of the defect", "neighbours_in_r²SCAN": "4 As at 2.45 to 2.46 Å", "Bader_charge_in_r²SCAN_e": 0.64, "against": "the line of Ga in the perfect crystal", "shift_eV": {"r²SCAN": -0.41, "HSE06": -0.39, "PBEsol": -0.4}, "agreement_between_methods": "The three methods agree on the sign. They span 0.02 eV, or 5% of their mean size.", "parts_in_r²SCAN_eV": {"initial_state": -0.31, "screening": -0.1}, "alignment_and_images_included_in_r²SCAN_eV": -0.15, "reference_sites_in_r²SCAN": [{"neighbours": "4 As at 2.45 Å", "Bader_charge_e": 0.67}]}], "structure_in_r²SCAN": {"shape": "One Mo lies on a 4-fold site of Ga, with 4 As at 2.43 to 2.44 Å.", "largest_force_eV_per_Å": 0.03, "triplet_above_the_closed_shell_at_this_structure_and_k_point_eV": 0.37, "nearest_and_most_shifted_atoms": {"columns": "atom, x, y and z (Å from the defect's middle), Bader charge (e), and initial-state shift (eV; As 3d, Ga 2p and Mo 3d) from its own site in the perfect crystal, or for one of the defect's own atoms from its reference. The initial-state shifts of Ga are rough here, with the d shell frozen, which has moved them by up to 0.6 eV, or more than their size", "rows": ["Mo1 0.000 0.000 0.000 +0.66 -0.27", "As2 1.407 1.402 1.404 -0.66 -0.53", "As3 1.408 -1.404 -1.402 -0.66 -0.53", "As4 -1.401 -1.405 1.408 -0.66 -0.53", "As5 -1.407 1.410 -1.408 -0.67 -0.55", "Ga6 0.020 -2.831 -2.829 +0.64 -0.34", "Ga7 -2.829 -2.831 0.018 +0.64 -0.34", "Ga8 -2.828 -0.015 2.833 +0.64 -0.34", "Ga9 0.021 2.832 2.832 +0.64 -0.34", "Ga10 2.834 2.830 0.017 +0.64 -0.34", "Ga11 2.834 -0.017 -2.830 +0.64 -0.34", "Ga12 -2.831 0.018 -2.833 +0.65 -0.33", "Ga13 -2.832 2.835 -0.016 +0.65 -0.32", "Ga14 -0.014 2.835 -2.833 +0.65 -0.32", "Ga15 2.836 0.018 2.832 +0.64 -0.32", "Ga16 2.837 -2.833 -0.016 +0.64 -0.32"]}, "references": {"Mo_i(0)": "One Mo lies between the sites, with 4 Ga at 2.56 to 2.57 Å and 6 As at 2.85 to 2.86 Å."}, "primitive_cell_Å": ["2.8340 -2.8341 0.0000", "-2.8340 0.0000 -2.8340", "2.8340 2.8341 0.0000"], "supercell_matrix": [[3, 6, 3], [3, 0, 3], [3, 0, -3]], "nearest_image_Å": 17}, "run_times": ["r²SCAN relaxation in VASP, with core levels and a triplet's single point, 2 runs (216 to 217 atoms): 1,618 to 1,642 s each on 16 vCPUs (AMD EPYC).", "r²SCAN relaxation of the perfect cell in VASP, with core levels (216 atoms): 655 s on 16 vCPUs (AMD EPYC).", "r²SCAN single point in VASP, and its Bader charges in critic2, 3 runs (216 to 217 atoms): 928 to 1,379 s each on 16 vCPUs (AMD EPYC).", "r²SCAN single points without a core hole and with each, in VASP, from a semilocal warm-up, 5 runs (216 to 217 atoms): 730 to 2,489 s each on 16 vCPUs (AMD EPYC).", "HSE06 single point without a core hole, in VASP, from a semilocal warm-up, 5 runs (216 to 217 atoms): 1,531 to 3,053 s each on 16 vCPUs (AMD EPYC, Intel Xeon).", "HSE06 single point with a core hole, in VASP, from a semilocal warm-up, 6 runs (216 to 217 atoms): 1,613 to 3,459 s each on 16 vCPUs (AMD EPYC, Intel Xeon).", "PBEsol single points without a core hole and with each, in VASP, from a semilocal warm-up, 5 runs (216 to 217 atoms): 379 to 834 s each on 16 vCPUs (AMD EPYC, Intel Xeon).", "PBEsol single point without a core hole, in VASP, from a semilocal warm-up (216 atoms): 140 s on 16 vCPUs (Intel Xeon)."]}